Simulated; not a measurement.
{"formula": "C4H9N9O5", "space_group": "P-1", "property": "band gap", "method": {"name": "HSE06, without phonons or spin–orbit coupling, but for the values that name the coupling", "program": "dft", "known_error": ""}, "notes": ["Coordinates of k are in the reciprocal axes of the conventional cell."], "values": {"band_gap_eV": 2.66, "gap_type": "direct", "valence_top_at": "zone-boundary point k = (0, 0.5, 0)", "conduction_bottom_at": "zone-boundary point k = (0, 0.5, 0)", "least_direct_gap_eV": 2.66, "band_gap_with_spin_orbit_eV": 2.66}, "structure": {"cell": {"a": 3.468, "b": 10.978, "c": 13.182, "alpha": 107.79, "beta": 94.51, "gamma": 98.25}, "sites": [["C", "2i", 0.0701, 0.1486, 0.3494], ["C", "2i", 0.1429, 0.2469, 0.4544], ["C", "2i", 0.3396, 0.3459, 0.6288], ["C", "2i", 0.4053, 0.7451, 0.0107], ["H", "2i", 0.1749, 0.4575, 0.1714], ["H", "2i", 0.1711, 0.6035, 0.0672], ["H", "2i", 0.2294, 0.4863, 0.8339], ["H", "2i", 0.2138, 0.524, 0.6076], ["H", "2i", 0.2573, 0.0848, 0.8925], ["H", "2i", 0.2967, 0.1089, 0.03], ["H", "2i", 0.3919, 0.7091, 0.8491], ["H", "2i", 0.3267, 0.1432, 0.5593], ["H", "2i", 0.4311, 0.7426, 0.1652], ["O", "2i", 0.0811, 0.1007, 0.1677], ["O", "2i", 0.1165, 0.0724, 0.7392], ["O", "2i", 0.2862, 0.9854, 0.5812], ["O", "2i", 0.4027, 0.2858, 0.2753], ["O", "2i", 0.471, 0.3708, 0.7241], ["N", "2i", 0.0704, 0.5496, 0.8791], ["N", "2i", 0.0938, 0.3669, 0.4715], ["N", "2i", 0.1203, 0.976, 0.6605], ["N", "2i", 0.1896, 0.1775, 0.2605], ["N", "2i", 0.2154, 0.4271, 0.578], ["N", "2i", 0.2811, 0.6766, 0.9076], ["N", "2i", 0.2895, 0.2291, 0.5476], ["N", "2i", 0.3135, 0.6967, 0.0878], ["N", "2i", 0.3914, 0.1353, 0.9679]], "relaxed_in": "r²SCAN+rVV10", "starting_structure": "a measured one from the Crystallography Open Database"}, "ground_state": {"method": "r²SCAN+rVV10", "program": "dft", "energy_above_hull_meV_per_atom": 368, "band_gap_eV": 1.83, "magnetic_order": "none"}, "notes_on_the_results": {"notes": ["The conduction bands are as low at the zone-boundary point k = (0, 0, 0.5), to within 0.01 eV.", "Spin–orbit coupling doesn't change the gap in r²SCAN on this structure, and so is taken not to change HSE06's."]}, "run_times": {"this_property": ["HSE06 single point with band energies (54 atoms, 24 k-points, bands at 4 k-points): 54 s on 32 vCPUs (Intel Xeon).", "r²SCAN single point, 2 runs (54 atoms): 5 s (24 k-points) and 11 s (108 k-points) on 16 vCPUs (AMD EPYC).", "r²SCAN single point with band energies, 2 runs (54 atoms, 24 k-points): 16 s (bands at 106 k-points) and 16 s (bands at 30 k-points) on 16 vCPUs.", "r²SCAN+SOC single point with band energies (54 atoms, 24 k-points, with a search for the band edges over many further k-points): 84 s on 16 vCPUs (Intel Xeon).", "Together these used 64 vCPU-minutes.", "Of these, the runs added for a study of the band edges with spin–orbit coupling (methods run: r²SCAN, r²SCAN+SOC) used 35 vCPU-minutes.", "A calculation may also rest on runs that weren't added for it."]}}